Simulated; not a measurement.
{"formula": "Y4PtS2", "space_group": "Cmcm", "property": "surface energy and work function", "of": {"face": "(0 0 1)", "terminations": ["S, with Y at 0.84 Å and S at 1.67 Å beneath it as cut", "Y, with YPt at 1.71 Å beneath it as cut"]}, "method": {"name": "r²SCAN on a slab", "program": "dft", "known_error": "In our r²SCAN tests on four faces of Fe and Ni, work functions were 0.25 to 1.0 eV too low, and Fe's mean surface energy matched measurement; other magnets' are untested."}, "notes": ["The slab was started in the crystal's magnetic order, and no other was tried at the face.", "The surface stress is rough: in our test on one face of a metal, it went from 0.8 to 1.9 N/m with the mesh and the thickness.", "The cut breaks 16.3 Y–S (2.73 to 2.79 Å) bonds per nm², for the two new faces together.", "The slab's two sides differ, so its energy and stress are their means, and any pair of numbers is in the order of the terminations.", "The slab is bare and stoichiometric. A learned potential (PET-OMat) chose its cut and starting positions, from which r²SCAN relaxed it, with its middle held. A reconstruction may have been missed, and no other thickness was tried.", "The values leave out spin–orbit coupling."], "caution": "The crystal's structure or ground state is in some doubt; see the notes after the results.", "values": {"mean_surface_energy_J_per_m2": 1.11, "work_function_eV": [3.91, 2.9], "mean_tensile_surface_stress_averaged_over_directions_N_per_m": 0.0, "outer_atoms_move_out_from_slab_middle_A": [{"S": -0.13}, {"Y": -0.1}]}, "structure": {"cell": {"a": 3.829, "b": 12.783, "c": 13.631}, "sites": [["Y", "4a", 0, 0, 0], ["Y", "4c", 0, 0.4473, 0.25], ["Y", "8f", 0, 0.2821, 0.6246], ["Pt", "4c", 0, 0.1099, 0.25], ["S", "8f", 0, 0.3618, 0.0614]], "relaxed_in": "r²SCAN", "starting_structure": "a calculated one from the Alexandria database", "slab": {"atoms": 14, "thickness_A": 13.6, "surface_cell": {"a": 3.83, "b": 6.67, "gamma": 73.3}}}, "ground_state": {"method": "r²SCAN", "program": "dft", "energy_above_hull_meV_per_atom": 13, "magnetic_order": "ferromagnetic", "kind_of_order_is_decided_in_this_method": false}, "notes_on_the_results": {"notes": ["Another cut of this face gives 1.2 J/m², as the mean of its two sides.", "Another cut of this face gives 1.26 J/m².", "The remaining notes are on the crystal's structure and ground state.", "The magnetic order is undecided, since the lowest states are too close to rank with confidence. DFT often gives a metal weak moments that the real one lacks, so this one's may not be real."]}, "run_times": {"this_property": ["The learned potential PET-OMat, first guess at the structure, which DFT may not use (14 atoms): 7 s on 4 vCPUs (AMD EPYC).", "The learned potential PET-OMat, screening and relaxations of candidate slabs, 3 runs (at most 96 atoms): from 39 s (1 face) to 5.2 min (14 faces) on 16 vCPUs (AMD EPYC), summing to 6.7 min.", "r²SCAN relaxation in a fixed cell, 5 runs (spin-polarised, cell with vacuum): from 1.8 min (14 atoms, 60 k-points, 5 steps) to 7.2 min (28 atoms, 30 k-points, 8 steps) on 16 vCPUs, summing to 22 min.", "r²SCAN single point, 9 runs (spin-polarised): from 98 s (14 atoms, 675 k-points) to 10 min (84 atoms, 20 k-points, cell with vacuum) on 16 vCPUs (AMD EPYC), summing to 34 min.", "Together these used 17 vCPU-hours.", "These runs were for 5 cuts of its faces together."]}}